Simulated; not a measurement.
{"step": "SiClN(CH3)2* → SiN(CH3)2* + Cl*", "face": "CoSi(100)", "about": "Part of a network of reactions for the thermal atomic layer deposition of CoSi on itself. The slab was cut from the crystal at rev-vdW-DF2's lattice (a = 4.419 Å), and is 7.5 Å thick, with its lowest 50% of atoms held and Co and Si outermost. In rev-vdW-DF2 it had the lowest surface energy, by only 1 to 3%, of 29 endings of 6 low-index faces that aren't polar, each in its smallest cell, at chemical potentials midway between those of the film's equilibria with its two neighbouring solids. In rev-vdW-DF2's tests of this slab with Cl, CO and an adatom, a finer k-mesh than the energies' moved an energy of adsorption by up to 0.008 eV (0.5%), a wider cell (where the site was the same) by 0.005 eV (0.3%), and more held layers by 0.01 eV (0.7%), where the percentages are of those energies' mean size. The clean slab has no moment in rev-vdW-DF2, but r²SCAN+rVV10 has a magnetic state that is 20 meV an atom lower, which isn't used.", "method": "Plane-wave PAW DFT in our DFT code. rev-vdW-DF2 made the structures and vibrations, from starts that learned potentials proposed, and r²SCAN+rVV10, optB88-vdW and RPBE are single points on those structures. optB88-vdW is close kin to rev-vdW-DF2, so their agreement shows little, and RPBE has no dispersion, so it binds large fragments too weakly. A star marks what is adsorbed. Each fragment is alone in its cell on a clean face, where a film that grows is crowded and rough. Energies are electronic, with no zero-point energy unless they say so. The slab is Co48Si48, with its lowest 48 atoms held, in a cell of 1.17 nm² by 25 Å, with a dipole correction. Its k-mesh is 2×2 shifted for structures and 3×3 for energies, which are extrapolated from a Gaussian smearing of 0.2 eV. Each energy had a search for lower electronic states. rev-vdW-DF2's also tested for a magnet, and the other methods have spin only where it found one. Wavenumbers are with the slab held still, so by the reduced mass the stretch of a bond to one of its atoms is too low, by up to about half where that atom is much the lighter. Reactants and products are each at their lowest found, and apart, from runs that aren't among those timed here. Atoms count as bonded within 1.22 times the sum of their covalent radii plus 0.1 Å, and hollows of different stacking aren't told apart.", "search": "The learned potential PET-MAD began 18 scans and 40 guesses with the bonds half made, and refined the lowest, which it also tried at 24 other places. Another learned potential climbed from 32 copies of the lowest tops. DFT tried 4 of the lowest paths, and a lower one may exist. Moves between sites and conformers are taken to be faster than the step. One calculator jumped between all these structures, which is the likely cause of any warning on its trajectory's energy.", "known_errors": ["Against 15 barriers of small molecules on Ru, Rh, Ir and NiAl, derived from measurements (three are those of functionals that match molecular beams, one of them RPBE), the mean absolute error was 0.41 eV (46% of the mean size) in rev-vdW-DF2, 0.50 (55%) in r²SCAN+rVV10, 0.35 (39%) in optB88-vdW and 0.16 (18%) in RPBE. On average rev-vdW-DF2 put the 7 from the gas 0.56 eV (77%) too low, the 5 splittings on the surface 0.29 eV (31%) too low and the 3 recombinations 0.28 eV (22%) too high. In rev-vdW-DF2, 29 differences between them of over 0.2 eV (0.87 on average) were 58% off, and 86% had the right sign. So rev-vdW-DF2 missed our pass mark (0.2 eV and 25%, with differences under 50% off and 85% right in sign). RPBE met it. Trends between faces are barely tested. No measured case had a halogen, a precursor or a large ligand, or was on Mo or a silicide.", "A random 162 steps were searched again on PET-MAD alone, about three times as hard and from another seed. In rev-vdW-DF2 its top was over 0.1 eV lower (about 14% of a typical barrier) in 24, and that much higher in 11. Only 10 of the lower ones were converged saddles that lead to the products, and those were at most 0.5 eV lower.", "As a test of the program alone, VASP made r²SCAN+rVV10 single points on the same structures for 1099 steps of smaller fragments without spin. Its barriers differed from our DFT code's by a mean 0.004 eV (0.6% of their mean size), and by at most 0.03."], "outcome": "The top is a saddle that was converged on DFT's forces, with a negative curvature along its mode. DFT relaxations from its two sides gave the structures before and after it. Those could stop at 0.05 eV/Å, so either may be a shelf and no true minimum.", "top_above_the_reactants_eV": {"rev-vdW-DF2": 0.43, "r²SCAN+rVV10": 0.55, "optB88-vdW": 0.42, "RPBE": 0.33, "range": "0.22 eV, 51% of their mean size (0.13 eV without RPBE)"}, "reaction_energy_eV": {"rev-vdW-DF2": 0.38, "r²SCAN+rVV10": 0.52, "optB88-vdW": 0.38, "RPBE": 0.37, "range": "0.15 eV, 36% of their mean size (0.14 eV without RPBE)", "signs": "agree"}, "rates": {"about": "By transition-state theory, at kT/h over the highest in free energy of the top and the two sides, with no tunnelling, diffusion or count of equivalent paths. Where two fragments meet, a constant is per site, and is to be multiplied by both coverages. The adsorbate's atoms vibrate harmonically on a rigid slab, with imaginary modes and those under 50 cm⁻¹ raised to that, which understates the entropy of what is loosely bound.", "°C": [200, 300, 400], "forward": {"rev-vdW-DF2_zero_point_change_to_the_top_eV": -0.06, "rev-vdW-DF2_prefactor_over_the_top_at_300_°C_per_s": "3.4e+13", "log10_rate_constant_per_s": {"rev-vdW-DF2": [9.3, 10.1, 10.6], "r²SCAN+rVV10": [7.8, 8.8, 9.6], "optB88-vdW": [9.3, 10.1, 10.7], "RPBE": [9.4, 10.2, 10.7], "range": [1.6, 1.4, 1.1], "range_without_RPBE": [1.5, 1.3, 1.1]}}, "backward": "In every method its free energy only falls, so it's at the theory's ceiling of kT/h, about 1e13 per s."}, "in_rev-vdW-DF2": {"apart": {"SiClN(CH3)2*": "N to 1 Si; Si to 2 Co and 2 Si", "SiN(CH3)2*": "N to 1 Co; Si to 2 Co and 2 Si", "Cl*": "Cl to 1 Co and 1 Si"}, "along_the_path": {"before": {"eV_against_the_top_on_the_structures_mesh": -0.01, "parting_Si10–Cl11_Å": 2.51, "bonded": "Si to 2 Co and 2 Si; Cl to 1 Co"}, "top": {"eV_against_the_top_on_the_structures_mesh": 0.0, "parting_Si10–Cl11_Å": 2.74, "bonded": "Si to 2 Co and 2 Si; Cl to 1 Co and 1 Si"}, "after": {"eV_against_the_top_on_the_structures_mesh": -0.03, "parting_Si10–Cl11_Å": 3.09, "bonded": "Si to 2 Co and 1 Si; Cl to 1 Co and 1 Si"}}, "at_the_top": {"bonds_to_the_slab_Å": {"Si10–Co(s)": [2.21, 2.29], "Si10–Si(s)": [2.55, 2.88], "Cl11–Co(s)": [2.32], "Cl11–Si(s)": [2.71]}, "own_bonds_Å": {"C1–N5": 1.46, "N5–C6": 1.45, "N5–Si10": 1.73}, "bader_charge_e": -0.07, "bader_charges_e": {"C1": 0.34, "N5": -1.43, "C6": 0.35, "Si10": 1.18, "Cl11": -0.57}, "work_function_eV": {"clean": 4.79, "with_it": 4.36}, "d_band_centre_of_the_bonded_atoms_when_clean_eV": -1.15, "largest_move_of_a_slab_atom_Å": 0.17, "wavenumbers_cm-1": "20 56 65 93 111 131 167 183 199 221 240 284 317 419 676 945 1032 1060 1104 1157 1236 1349 1365 1405 1426 1430 1453 2647 2887 2901 2954 2972 3005", "structure_Å": "C1 0.00 0.00 4.09; H2 0.83 0.59 4.52; H3 -0.25 -0.82 4.79; H4 -0.88 0.66 4.00; N5 0.34 -0.55 2.78; C6 1.45 -1.48 2.78; H7 1.44 -2.08 3.71; H8 2.44 -1.00 2.67; H9 1.34 -2.23 1.94; Si10 -0.23 0.25 1.36; Cl11 0.96 2.60 2.12; Co(s) 0.57 -0.06 -0.76; Si(s) -0.53 2.16 -0.78; Si(s) -1.07 -1.71 -0.02; Co(s) -1.94 0.51 0.00; Si(s) 2.19 1.46 -0.01; Co(s) 1.08 3.57 0.01"}}, "notes": ["In RPBE the top lies below the reactants or the products, so the barrier is only the rise to the higher of those."], "doubts": ["Some of these results are doubtful; see the notes after them."], "notes_on_the_results": {"doubts": ["On a rigid slab the saddle has no imaginary mode, so its lowest one is left out of the rates."]}, "run_times": ["a search for a fragment's poses with the learned potential PET-MAD (107 atoms): 930 s on 16 vCPUs (AMD EPYC).", "a search for a step's saddles with the learned potential PET-MAD (107 atoms): 859 s on 16 vCPUs (AMD EPYC).", "rev-vdW-DF2 search for a saddle and its ends in our DFT code, with the learned potential PET-MAD choosing the steps, 2 runs (107 atoms): 651 to 1,897 s each on 16 vCPUs (AMD EPYC).", "rev-vdW-DF2 relaxation of a slab in our DFT code (96 atoms): 26 s on 16 vCPUs (AMD EPYC).", "rev-vdW-DF2 single point on a slab in our DFT code, with a search for lower electronic states, 3 runs (96 to 107 atoms): 18 to 564 s each on 16 vCPUs (AMD EPYC).", "r²SCAN+rVV10 single point on a slab in our DFT code, with a search for lower electronic states, 2 runs (96 to 107 atoms): 173 to 179 s each on 16 vCPUs (AMD EPYC).", "optB88-vdW single point on a slab in our DFT code, with a search for lower electronic states, 2 runs (96 to 107 atoms): 42 to 93 s each on 16 vCPUs (AMD EPYC).", "RPBE single point on a slab in our DFT code, with a search for lower electronic states, 2 runs (96 to 107 atoms): 36 to 94 s each on 16 vCPUs (AMD EPYC).", "searches for saddles and their ends with a learned potential, and not DFT (107 atoms): 24 s on one shared H100.", "rev-vdW-DF2 force constants of an adsorbate by finite differences in our DFT code, 2 runs (107 atoms): 448 to 914 s each on 16 vCPUs (AMD EPYC)."]}